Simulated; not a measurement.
{"series": "Crystals of M2(C11H19N2)4 (C11H19N2 is CC(C)(C)c1cc(C(C)(C)C)[n-]n1)", "what_changes": "the metal M, or the crystal's form", "about": "These values are gathered from the members' own records, and the series may have further members that aren't given here. A pair of members is compared in the methods that have both. The methods disagree on it if two put it in opposite orders, each by more than any stated margin, and it's otherwise too close to tell if one is within that margin. Signs are counted likewise. A percentage is null where the mean size is within the margin. Agreement between methods doesn't show that they're right.", "quantities": [{"quantity": "the static energy of sublimation, in kJ/mol", "methods_and_checks": ["Plane-wave PAW DFT in VASP 6.6.1, at 520 eV, without spin–orbit coupling. rev-vdW-DF2 relaxed the crystal, with its cell and in its starting symmetry unless a mode at Γ proved clearly unstable, and the free molecule. r²SCAN-D4, r²SCAN+rVV10 and, in all but the dearest crystals, PBE0-D4 are single points on those structures. The compound is taken to stay this crystal and to evaporate whole: melting, other crystal forms, the loss of a ligand and decomposition weren't calculated, so a value doesn't show that it can be sublimed. In a check against measurements, rev-vdW-DF2 met our marks for enthalpies and temperatures, but missed our mark for changes between like compounds. They're mostly halides, carbonyls, cyclopentadienyls and β-diketonates, with no amide or alkoxide. Some vibrations, single points and gases' shapes were redone after its first scores. On 69 measured crystals the enthalpy's mean error was 13% in rev-vdW-DF2, 13% in r²SCAN-D4, 19% in r²SCAN+rVV10 and 11% in PBE0-D4, with biases of +8%, +3%, +17% and +3%. Part of that is the measurements', as two of one compound differ by 13% on average, in the 39 that have several. In rev-vdW-DF2 the change between 92 like pairs was off by 14 kJ/mol (81% of its mean size), with the right sign in 40 of the 53 changes of 10 kJ/mol or more. On 29, the kelvins at which a measured pressure is reached were off by 8%, 12%, 8% and 12%, in that order of methods, and the pressures by a mean 1.0, 1.6, 1.0 and 1.7 powers of ten. For the 16 metal-organics, hypothetical packings included, log10 of the calculated pressure over the measured one averaged +1.2, +1.9, +0.1 and +2.4, and 9 M(acac)3's entropies of sublimation were 12 to 20% too high, which r²SCAN+rVV10's high enthalpies offset. Hypothetical packings were off by 24% in 25 enthalpies and 15% in 6 temperatures, in rev-vdW-DF2. The worst temperature, ZrBr4's, was off by -44%."], "members": [{"member": "Cr2(C11H19N2)4 in P2/c, COD 4332723", "note": "In the relaxed crystal Cr to Cr (bridged, and perhaps no bond) is over 4% from the measured length, so the spin, the functional or the measured structure may be wrong.", "rev-vdW-DF2": 189.9, "r²SCAN-D4": 168.6, "r²SCAN+rVV10": 199.0}, {"member": "Rh2(C11H19N2)4 in C2/c, COD 7017908", "rev-vdW-DF2": 183.1, "r²SCAN-D4": 156.5, "r²SCAN+rVV10": 186.8, "PBE0-D4": 152.6}], "agreement": {"margin": 2.0, "all methods": {"on_each_member's_sign": {"agree": 2, "disagree": 0}, "on_each_pair's_order": {"agree": 1, "disagree": 0}}, "r²SCAN-D4 against rev-vdW-DF2": {"on_each_member's_sign": {"agree": 2, "disagree": 0}, "on_each_pair's_order": {"agree": 1, "disagree": 0}, "mean_difference": -24.0, "mean_absolute_difference_as_percent_of_the_mean_size": 12.8, "mean_absolute_difference_in_changes_between_members_as_percent_of_their_mean_size": 77.9}, "r²SCAN+rVV10 against rev-vdW-DF2": {"on_each_member's_sign": {"agree": 2, "disagree": 0}, "on_each_pair's_order": {"agree": 1, "disagree": 0}, "mean_difference": 6.4, "mean_absolute_difference_as_percent_of_the_mean_size": 3.4, "mean_absolute_difference_in_changes_between_members_as_percent_of_their_mean_size": 79.4}}}]}